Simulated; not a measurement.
{"formula": "ZnInAlS4", "space_group": "I-4", "property": "lattice thermal conductivity", "of": {"temperature_K": 600}, "method": {"name": "the phonons' Boltzmann equation with three-phonon, four-phonon and isotope scattering, and wave-like tunnelling between branches, on forces from r²SCAN", "program": "The DFT code, phono3py 4.13 and FourPhonon 1.3, with our own scripts for the force constants", "known_error": "In our test of r²SCAN near 300 K on 44 crystals that are bonded in three dimensions, it lay typically 13% above single crystals' measured values and 50% above polycrystals', and one in ten was off by a factor of 2."}, "notes": ["In and Al are ordered here on sites with like surroundings, over which a real sample may mix them at random. The conductivity is the ordered model's. Scattering by disorder is left out, so the disordered alloy's may be several times lower, above all where it mixes unlike masses.", "The conductivity is a mean over directions, for the perfect lattice as it is at 0 K, whether or not that survives to this temperature.", "The force constants were fitted to the forces in 206 randomly displaced supercells, with Born charges found by perturbation theory with r²SCAN.", "The strongest bonds set the cubic forces' share, which says little of a loosely held atom.", "The carriers' medians are weighted by the heat that each mode carries, and that of the free path needn't be the product of the other two. These medians follow whichever modes still carry the heat, so more scattering can raise them.", "Branches are counted from the lowest at each wavevector.", "The phonons' mesh has 1,694 wavevectors, and a listed mode's share of the heat is that of all its equivalent wavevectors together. The modes nearest Γ also stand for the longer waves that the mesh misses, so their shares, and those of the lowest frequencies, depend on the mesh. The four-phonon rates are sampled at random, so the lifetime and share of a mode that is scattered mostly that way can be far off.", "Tunnelling between branches is in the conductivity, and is left out of the shares of the heat and of the medians.", "Wavevectors q are in the reciprocal axes of the conventional cell.", "The remaining notes are on the crystal's structure and ground state.", "The gap in r²SCAN is typically 20 to 30% too narrow, by our tests."], "structure": {"cell": {"a": 5.526, "c": 10.413}, "sites": [["Zn", "2a", 0, 0, 0], ["In", "2b", 0, 0, 0.5], ["Al", "2c", 0, 0.5, 0.25], ["S", "8g", 0.2345, 0.2444, 0.1354]], "relaxed_in": "r²SCAN", "starting_structure": "a calculated one, made by putting other elements into a structure from the Materials Project or the Crystallography Open Database and relaxing it with the learned potential PET-OMat"}, "values": {"conductivity_W_per_m_K": 4.6, "conductivity_by_axis_W_per_m_K": {"a": 4.4, "b": 4.4, "c": 5.0}, "isotopically_pure_conductivity_W_per_m_K": 4.6, "conductivity_in_100_nm_grains_W_per_m_K": 2.5, "conductivity_by_axis_within_one_100_nm_grain_W_per_m_K": {"a": 2.4, "b": 2.4, "c": 2.8}, "frequency_below_which_heat_is_carried_in_100_nm_grains_cm-1": {"50%": 52, "90%": 84}, "percent_of_heat_by_the_lowest_three_branches_in_100_nm_grains": 90, "lattice_thermal_diffusivity_mm2_per_s": 2.6, "isochoric_heat_capacity_MJ_per_m3_K": 1.76, "heat_carriers": {"median_free_path_nm": 75, "median_speed_km_per_s": 2.7, "median_lifetime_ps": 22, "percent_of_heat_capacity_that_carries_half_the_heat": 0.62}, "frequency_below_which_heat_is_carried_cm-1": {"50%": 40, "90%": 72}, "percent_of_heat_by_frequency_cm-1": {"0 to 20": 13, "20 to 30": 19, "30 to 40": 19, "40 to 50": 13, "50 to 60": 12, "60 to 70": 11, "70 to 80": 6, "80 to 90": 2, "over 90": 4}, "percent_of_heat_by_branch": {"1": 33, "2": 31, "3": 30, "4": 2, "5": 1, "6": 1, "7 to 21": 2}, "modes_that_carry_the_most_heat": [{"branch": 3, "at": "q = (1/11, 0, 1/7)", "equivalent_wavevectors": 8, "frequency_cm-1": 35, "speed_km_per_s": 4.7, "lifetime_ps": 46, "percent_of_heat": 4.5}, {"branch": 3, "at": "q = (1/11, 0, 0)", "equivalent_wavevectors": 4, "frequency_cm-1": 23, "speed_km_per_s": 4.1, "lifetime_ps": 90, "percent_of_heat": 4.3}, {"branch": 2, "at": "q = (1/11, 0, 0)", "equivalent_wavevectors": 4, "frequency_cm-1": 17, "speed_km_per_s": 3.1, "lifetime_ps": 110, "percent_of_heat": 3.0}, {"branch": 1, "at": "q = (1/11, 0, 0)", "equivalent_wavevectors": 4, "frequency_cm-1": 15, "speed_km_per_s": 2.8, "lifetime_ps": 140, "percent_of_heat": 3.0}, {"branch": 3, "at": "q = (0, 0, 1/7)", "equivalent_wavevectors": 2, "frequency_cm-1": 20, "speed_km_per_s": 4.3, "lifetime_ps": 140, "percent_of_heat": 2.9}, {"branch": 1, "at": "q = (1/11, 0, 1/7)", "equivalent_wavevectors": 8, "frequency_cm-1": 14, "speed_km_per_s": 2.1, "lifetime_ps": 150, "percent_of_heat": 2.8}, {"branch": 2, "at": "q = (1/11, 0, 1/7)", "equivalent_wavevectors": 8, "frequency_cm-1": 24, "speed_km_per_s": 3.2, "lifetime_ps": 46, "percent_of_heat": 2.1}, {"branch": 3, "at": "q = (1/11, 1/11, 0)", "equivalent_wavevectors": 4, "frequency_cm-1": 35, "speed_km_per_s": 4.4, "lifetime_ps": 46, "percent_of_heat": 2.0}], "heat_capacity_weighted_anharmonic_linewidth_percent_of_frequency": 3.0, "cubic_forces_at_classical_thermal_displacements_percent_of_harmonic": 26, "four_phonon_percent_of_heat_carrying_phonons_scattering": 16, "tunnelling_percent_of_conductivity": 3}, "ground_state": {"method": "r²SCAN", "program": "dft", "energy_above_hull_meV_per_atom": 3, "magnetic_order": "none"}, "notes_on_the_results": {"notes": ["The conductivity would be 19% higher without four-phonon scattering, and 1% lower in the relaxation-time approximation.", "Our own correction for the longest sound waves, which phono3py's mesh samples poorly, gives 13% of the conductivity.", "The grains' walls are taken to scatter every phonon. The conductivity in grains includes 0.12 W/(m K) of tunnelling, which was calculated again with the walls' scattering added to the modes' widths. The values by axis within one grain include tunnelling.", "By the fitted force constants, the lowest optical mode at Γ is 92 cm⁻¹, moving the atoms mostly along c, with 45% of its kinetic energy on Zn, 42% on In and 12% on S; and the lowest mode of the waves that double the cell, at q = (1/2, 0, 1/2), is 54 cm⁻¹, with 47% of its kinetic energy on In, 29% on S and 16% on Zn. A mode can be low because its atoms are heavy, so these shares needn't show which atom is held most loosely.", "A separate calculation of its harmonic spectrum, by frozen waves, found no imaginary mode at its own wavevectors."]}, "run_times": {"this_property": ["Drawing of randomly displaced supercells: 1 s on 4 vCPUs (Intel Xeon).", "r²SCAN single point, 52 runs: from 5 s (35 atoms, 12 k-points) to 13 s (35 atoms, 24 k-points) on 16 vCPUs (AMD EPYC), summing to 7.6 min.", "r²SCAN single point, 158 runs: from 10 s (21 atoms, 12 k-points) to 20 s (35 atoms, 9 k-points) on 4 vCPUs (AMD EPYC), summing to 40 min.", "r²SCAN DFPT permittivity and Born charges with their ground state (7 atoms, 5×5×5 k-mesh, further k-points of its own for the field's response): 10 s on 16 vCPUs (AMD EPYC).", "phono3py and FourPhonon, phonon Boltzmann transport with three-phonon scattering and randomly sampled four-phonon processes, after a fit of force constants to given forces (7 atoms, 1,694 three-phonon q-points): 5.0 min on 16 vCPUs (AMD EPYC).", "Together these used 6.1 vCPU-hours."]}}